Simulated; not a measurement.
{"formula": "Tl3AsS4", "space_group": "Pnma", "property": "band gap", "method": {"name": "HSE06, without phonons or spin–orbit coupling, but for the values that name the coupling", "program": "dft", "known_error": "In our tests on 150 semiconductors to which it gave 1 to 4 eV, HSE06 missed the measured gap by 0.3 eV on average, and was up to about 1 eV too narrow in ionic ones."}, "notes": ["HSE06's band edges were sought on its k-mesh, at points where the ground state's bands lie at or near their edges, and where its own levels pointed to a narrower gap. So a place that symmetry doesn't fix is usually taken from those bands, and is only rough.", "The change that spin–orbit coupling makes to the gap is from HSE06 made self-consistent with it.", "In our tests on 16 gaps under 4 eV, HSE06 with the coupling was 0.2 eV narrower than measured on average, and it can be 1 eV narrower in an ionic crystal.", "Coordinates of k are in the reciprocal axes of the conventional cell."], "values": {"band_gap_eV": 2.18, "gap_type": "indirect", "valence_top_at": "zone-boundary point k = (0, 0, 0.5)", "conduction_bottom_at": "near k = (0, 0, 0.17)", "least_direct_gap_eV": 2.22, "least_direct_gap_at": "near k = (0, 0, 0.22)", "band_gap_with_spin_orbit_eV": 2.08, "least_direct_gap_with_spin_orbit_eV": 2.12}, "measured": ["Measured: band gap 1.8 eV."], "structure": {"cell": {"a": 8.889, "b": 10.781, "c": 9.083}, "sites": [["Tl", "4c", 0.1121, 0.25, 0.1098], ["Tl", "8d", 0.0633, 0.5485, 0.3045], ["As", "4c", 0.2187, 0.25, 0.5271], ["S", "4c", 0.1936, 0.25, 0.7674], ["S", "4c", 0.494, 0.25, 0.0674], ["S", "8d", 0.1565, 0.5854, 0.9644]], "relaxed_in": "r²SCAN+rVV10", "starting_structure": "a measured one from the Crystallography Open Database"}, "ground_state": {"method": "r²SCAN+rVV10", "program": "dft", "energy_above_hull_meV_per_atom": 0, "band_gap_eV": 1.69, "band_gap_with_spin_orbit_eV": 1.6, "magnetic_order": "none"}, "notes_on_the_results": {"notes": ["At their nearest, the two edges' k-points lie 0.23 Å⁻¹ apart."]}, "run_times": {"this_property": ["HSE06 single point with band energies (32 atoms, 12 k-points, bands at 8 k-points): 61 s on 32 vCPUs (AMD EPYC).", "HSE06 single point with band energies (32 atoms, 4 k-points, bands at 4 k-points): 16 s on 32 vCPUs (AMD EPYC).", "HSE06+SOC single point with band energies (32 atoms, 4 k-points, bands at 4 k-points): 2.1 min on 32 vCPUs (AMD EPYC).", "Together these used 1.8 vCPU-hours."]}}